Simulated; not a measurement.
{"formula": "La2TiIr4Ge3", "space_group": "P-4m2", "property": "plasma frequency and Fermi velocity", "method": {"name": "r²SCAN", "program": "The DFT code and BoltzTraP2 26.3.1", "known_error": "In our tests on 28 metals, its plasma frequencies missed the measured ones by 13% in the median and were mostly too high, most of all in the magnets Fe and FeSn, at 1.7 and 2.6 times the measured."}, "notes": ["BoltzTraP2 interpolated the bands from 126 irreducible k-points. The sums over the Fermi surface are at 300 K, without spin–orbit coupling. The plasma frequency is Drude's, unscreened. All electrons are taken to have one mean free path λ, which isn't calculated. Correlations that make electrons heavier are left out."], "structure": {"cell": {"a": 4.194, "c": 10.692}, "sites": [["La", "2g", 0, 0.5, 0.2542], ["Ti", "1a", 0, 0, 0], ["Ir", "1c", 0.5, 0.5, 0.5], ["Ir", "1d", 0, 0, 0.5], ["Ir", "2g", 0, 0.5, 0.8619], ["Ge", "1b", 0.5, 0.5, 0], ["Ge", "2g", 0, 0.5, 0.6258]], "relaxed_in": "r²SCAN", "starting_structure": "a calculated one from the Alexandria database"}, "values": {"plasma_frequency_eV": 2.75, "rms_fermi_velocity_1e5_m_per_s": 3.34, "resistivity_times_mean_free_path_1e-16_ohm_m2": 23.2, "lowest_plasma_frequency_eV": 1.67, "highest_plasma_frequency_eV": 3.16, "resistivity_times_mean_free_path_along_best_axis_1e-16_ohm_m2": 17.8, "resistivity_times_mean_free_path_along_worst_axis_1e-16_ohm_m2": 58.1}, "ground_state": {"method": "r²SCAN", "program": "dft", "energy_above_hull_meV_per_atom": 8, "magnetic_order": "none"}, "notes_on_the_results": {"notes": ["The plasma frequency is 3.16 eV in the ab plane and 1.67 along c, with a root mean square of 2.75. On their own k-mesh, these sums have 0.49 states per eV and atom at the Fermi level.", "The resistivity times λ is 17.8 × 10⁻¹⁶ Ω m² in the ab plane and 58.1 along c, with a harmonic mean of 23.2."]}, "run_times": {"this_property": ["r²SCAN single point with band energies (10 atoms, 256 k-points, bands at 50 k-points): 34 s on 4 vCPUs (AMD EPYC).", "r²SCAN single point with band energies, 2 runs (10 atoms, 256 k-points): 17 s (bands at 126 k-points) and 29 s (bands at 320 k-points) on 16 vCPUs (AMD EPYC).", "BoltzTraP2, band interpolation and Boltzmann transport, 2 runs (10 atoms, 6 bands): 3 s (50 irreducible k-points) and 3 s (126 irreducible k-points) on 4 vCPUs (Intel Xeon).", "Together these used 15 vCPU-minutes."]}}